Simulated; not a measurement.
{"formula": "Tl2CoCl2F2", "space_group": "C2/m", "property": "refractive index and optical absorption", "method": {"name": "r²SCAN+U+rVV10 by independent particles, moved to HSE06's gap, without excitons, local fields, phonons or spin–orbit coupling", "program": "dft", "known_error": "We have no test on magnets, and in our tests on 54 other crystals with direct gaps over 1.2 eV, it missed the refractive index measured below the gap by 3% on average."}, "notes": ["In a magnet one shift for all transitions is crude, and those within an ion's own shell, which colour many such crystals, are missing. Local fields would lower the index and the absorption most for light polarised perpendicular to its layers. In our tests on four layered semiconductors, that index less the one within the layers was 0.2 to 0.6 too high, so a large birefringence may be half the real one, and a small one many times too small or of the wrong sign. If p, d or f levels of Tl form a band edge, spin–orbit coupling mixes them, which can brighten a weak or forbidden transition, though not one that parity forbids, and can shrink the spread between polarisations.", "The onsets share the error of HSE06's gap. In our tests on 44 magnetic insulators of 3d metals, HSE06 missed the measured gap, mostly an edge of absorption, by 0.7 eV on average, and was usually too wide.", "The remaining notes are on the crystal's structure and ground state.", "In our tests on five chlorides and bromides, the gap in r²SCAN with a U was up to 1.5 eV too narrow. We have tested no fluoride, whose gap may be several eV too narrow.", "r²SCAN+U+rVV10 can choose the wrong magnetic order, or give one to a crystal that really has none."], "structure": {"cell": {"a": 12.282, "b": 3.704, "c": 7.574, "beta": 120.29}, "sites": [["Tl", "4i", 0.1734, 0, 0.7101], ["Co", "2a", 0, 0, 0], ["Cl", "4i", 0.4498, 0, 0.7482], ["F", "4i", 0.1755, 0, 0.0575]], "relaxed_in": "r²SCAN+U+rVV10 (U = 2.3 eV on Co)", "starting_structure": "a calculated one from the Alexandria database"}, "values": {"refractive_index_at_long_wavelengths": 1.95, "electronic_permittivity": 3.79, "refractive_index_at_589_nm": 2.0, "refractive_index_at_589_nm_by_polarisation": {"nearly perpendicular to the ab plane": 1.97, "at 6° from a": 2.0, "along b": 2.02}, "birefringence_at_long_wavelengths": 0.04, "birefringence_at_589_nm": 0.047, "abbe_number": 27, "onset_of_direct_absorption_at_1_per_μm_eV": 4.64, "onset_above_band_gap_eV": 0.41, "onset_of_direct_absorption_at_10_per_μm_eV": 5.22, "direct_absorption_at_589_nm_per_μm": 0, "efficiency_of_an_ideal_solar_cell_0.5_μm_thick_by_direct_absorption_percent": 0.0}, "ground_state": {"method": "r²SCAN+U+rVV10", "program": "dft", "energy_above_hull_meV_per_atom": 43, "magnetic_order": "antiferromagnetic"}, "notes_on_the_results": {"notes": ["Every transition is moved up by 1.05 eV, which makes the least direct gap 4.36 eV, as in HSE06. The band gap in HSE06 is 4.22 eV, and without phonons nothing is absorbed between the two.", "The transition across r²SCAN+U+rVV10's least direct gap is weak: its Kane energy 2|p|²/m is 0.02 eV, as a mean over polarisations. The first transition at that point whose mean Kane energy is 1 eV or more lies 1.57 eV higher.", "Some polarisation reaches 1 per μm at 4.62 eV, and at 4.82 eV all of them do, a spread of 0.20 eV. The first polarisation lies along b and the last at 12° from c, 90° apart.", "Up to 11 eV, the mean ε₂, smoothed by 0.1 eV, has a peak of 5.5 at 7.5 eV."]}, "run_times": {"this_property": ["HSE06 single point with band energies (14 atoms, 25 k-points, bands at 7 k-points, spin-polarised): 34 s on 16 vCPUs (AMD EPYC).", "r²SCAN+U+rVV10 single point with independent-particle optics (14 atoms, 150 k-points, 138 bands, k·p interpolation between the k-points, spin-polarised): 89 s on 16 vCPUs (Intel Xeon).", "r²SCAN+U+rVV10 single point with independent-particle optics (14 atoms, 150 k-points, 1 k-point for the optics, 37 empty bands, spin-polarised): 55 s on 16 vCPUs (Intel Xeon).", "Together these used 47 vCPU-minutes."]}}